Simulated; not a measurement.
{"formula": "YSi3N5", "space_group": "P2_12_12_1", "property": "point defect", "of": {"defect": "interstitial N"}, "method": {"name": "r²SCAN supercell at one k-point, searched from several starting structures in PBEsol, corrected for its size, and set against HSE06's band edges", "program": "VASP 6.6.1, with our DFT code for the band edges and the permittivity, and pydefect 0.10.1 for the correction"}, "notes": ["Charges from +1 to −3 were calculated, in a supercell of 72 atoms whose images lie 9.1 Å apart. There, at one mean-value k-point, away from Γ, VASP relaxed 16 defect structures with PBEsol, and then, with r²SCAN, the best at each charge that the defect held. A relaxation stops, often at its first step in the second functional, once it is predicted to gain under 4 meV more in the first or 8 meV in the second, and that gain is counted. One that runs out of steps may have up to 50 meV left. The size correction (after Kumagai and Oba) uses a static permittivity of 12.4 to 17.3 by axis.", "The remaining notes are on the crystal's structure and ground state.", "The gap in r²SCAN is typically 20 to 30% too narrow, by our tests."], "caution": "Some of these results are doubtful; see the notes after them.", "values": {"host_band_gap_eV": 5.14, "stable_charges": null, "transition_levels": [{"charges": "+1/0", "above_valence_band_eV": 2.23, "below_conduction_band_eV": 2.92}, {"charges": "0/-1", "above_valence_band_eV": 2.42, "below_conduction_band_eV": 2.73}, {"charges": "-1/-3", "above_valence_band_eV": 2.98, "below_conduction_band_eV": 2.16}], "formation_energy_with_fermi_level_at_valence_band_top_eV": {"+1": 2.33, "0": 4.56, "-1": 6.97, "-3": 12.94}, "formation_energy_with_fermi_level_in_mid_gap_eV": 4.4, "growth_for_these_energies": {"favours_the_defect": "most", "chemical_potentials_from_elements_at_0_K_eV": {"N": -1.03}, "in_equilibrium_with": ["the phases into which the crystal would decompose, in its place", "N₂ gas at 1000 K and 1 bar"]}, "opposite_growth": {"chemical_potentials_from_elements_at_0_K_eV": {"N": -2.25}, "in_equilibrium_with": ["the phases into which the crystal would decompose, in its place", "elemental Si", "solid Si₃N₄ from the Materials Project"], "adds_to_formation_energy_eV": 1.21}, "unpaired_electrons": {"+1": 0, "0": 1, "-1": 0, "-3": 0}}, "structure": {"cell": {"a": 4.715, "b": 7.74, "c": 11.158}, "sites": [["Y", "4a", 0.0034, 0.0536, 0.3201], ["Si", "4a", 0.0039, 0.7914, 0.5824], ["Si", "4a", 0.0318, 0.6626, 0.8354], ["Si", "4a", 0.0412, 0.9634, 0.0399], ["N", "4a", 0.0782, 0.8431, 0.9163], ["N", "4a", 0.1812, 0.8819, 0.1693], ["N", "4a", 0.183, 0.7045, 0.6994], ["N", "4a", 0.2048, 0.4782, 0.9002], ["N", "4a", 0.2275, 0.1452, 0.9839]], "relaxed_in": "r²SCAN", "starting_structure": "a guess, made by putting other elements into another crystal's structure, and relaxing or resizing it with learned potentials"}, "ground_state": {"method": "r²SCAN", "program": "our DFT code", "energy_above_hull_meV_per_atom": 31, "magnetic_order": "none"}, "notes_on_the_results": {"notes": ["Aligned by the mean electrostatic potential, HSE06's valence-band top lies 0.61 eV below r²SCAN's, and its conduction-band bottom 0.21 eV above r²SCAN's, whose gap is 4.33 eV with the supercell's settings. Unless it is said below, a deep level stays put while those edges move, so its depth changes by that edge's shift.", "The level (−1/−3) takes more than one electron at once (negative U), and there the charge −2 lies 0.43 eV higher with its hole self-trapped (and its self-interaction taken out).", "At a charge of −3, it has 2 Si at 1.71 to 1.79 Å and 1 Y at 2.14 Å, and one N atom has moved 1.2 Å away from it. At a charge of −1, it has 1 N at 1.47 Å and 1 Si at 1.68 Å. At a charge of 0, with one unpaired electron and 54% of the atoms' spin on one N, it has 1 N at 1.43 Å. At a charge of +1, it has 2 N at 1.48 to 1.56 Å.", "These energies put the crystal 31 meV per atom above its competing phases of other formulas, so it is taken as level with them, which narrows the chemical potentials' range or fixes them. From its element at 0 K, whatever else that would form, it costs 1.03 eV less.", "The following capture's numbers are only for information, and aren't settled, since one of its two states is never stable. At a charge of −2 the defect can capture an electron from the conduction-band bottom, which frees 2.59 eV. The atoms then move, by 2.3 amu^½ Å in mass-weighted distance, and give 1.33 eV to phonons, so the emission peaks at 1.26 eV. Of that relaxation, 0.32 eV is the correction for the cell's size, mostly for the ions' polarisation beyond it. The motion and its forces are only those within the cell. By the forces that set off that motion, the phonons' mean energy is 81 meV, and so the Huang–Rhys factor is 16. That makes the band 0.78 eV wide at half its height in the cold, and 0.81 eV at 300 K. The two states' parabolas cross 0.30 eV up, which is the classical barrier to capture without light. Any error in HSE06's gap passes into these energies. This capture is at the level (−2/−3), 2.55 eV above the valence-band top and 2.59 eV below the conduction-band bottom. That isn't among the levels above, since the state at a charge of −2 misses being stable by 0.43 eV where it comes nearest. In that state the hole traps itself. It is shared by two N, which close from 2.36 to 2.14 Å and hold 30% of its orbital each. Another bond of 1.84 Å, between one N and one Si, lengthens by 0.20 Å.", "A separate search, for the crystal's doping limits, found this defect lower, with a formation energy at the valence-band top of 0.61 eV at a charge of +3 and 1.08 eV at +2. So which charges are stable isn't settled, nor is any level or energy that this undercuts.", "These numbers aren't settled, and are only for information. The charges that came out stable are +1, 0, −1 and −3.", "With the Fermi level at the valence-band top, the formation energy is 10.39 eV at a charge of −2. By these runs that charge is never stable.", "N₂ is taken as no richer than at 1000 K and 1 bar, and all else is at 0 K. With the Fermi level less than 0.83 eV below the conduction-band bottom its energy is below zero, so it would form until it had pushed the Fermi level back.", "The charge 0 is stable by only 0.09 eV, which is within this method's error, so it may not be stable at all. Each charge's spin was chosen at a k-point that splits degenerate levels, and in PBEsol unless another came close there, so a higher one may be the true one. Only its likeliest places were calculated, so a lower one may have been missed. Only the nearest neighbours are listed, so longer bonds may be left out. HSE06 often makes so wide a gap too narrow, by a few tenths of an eV or, in the widest, by over 2 eV, so levels may lie further from one edge or both than is given, and one just inside the true gap may be missed. The edges' error also passes into the formation energies of charged states, and of those with a shallow or localised carrier."], "on_the_method": {"known_error": "This sort of defect wasn't checked systematically, but donors' levels deeper than 0.1 eV were 0.4 eV from measured ones on average, and anion vacancies' 0.6 eV; formation energies were 0.5 eV off for Schottky and Frenkel pairs, nearly all in halides, and a like calculation of neutral oxygen vacancies was 0.8 eV off."}}, "run_times": {"this_property": ["Our DFT code, r²SCAN single point (36 atoms, 30 k-points): 22 s on 4 vCPUs (AMD EPYC).", "Our DFT code, HSE06 single point with band energies (36 atoms, 18 k-points, bands at 6 k-points): 3.4 min on 16 vCPUs (AMD EPYC).", "Our DFT code, r²SCAN single point with band energies (36 atoms, 72 k-points, bands at 4 k-points): 16 s on 16 vCPUs (AMD EPYC).", "Our DFT code, r²SCAN DFPT Γ-point phonons, permittivity and Born charges with their ground state (36 atoms, 30 k-points, further k-points of its own for the field's response): 2.4 min on 16 vCPUs (AMD EPYC).", "pydefect, finite-size charge corrections, 26 runs: 2 to 4 s each on 4 vCPUs, summing to 62 s.", "Its runs, timed or not, include those on the perfect crystal, and any on an element, but not those behind its hull of competing phases."]}}